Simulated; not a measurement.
{"formula": "EuO", "space_group": "Fm-3m", "property": "sound speeds, the Debye temperature, and rough estimates of the thermal conductivity", "method": {"name": "Christoffel's equation for sound, starting from the crystal as relaxed in PBE+D3", "program": "dft", "run_in": "PBE+D3", "by_quantity": ["Debye temperature, longitudinal speed of sound, transverse speed of sound: PBE+D3, from the elastic constants"], "in_general": "The elastic constants, from strained cells in the ground state's own method, give the speeds and the Debye temperature. Cahill's model gives the conductivity of a glass, and Slack's formula a rough one for the crystal, with no scattering calculated and the anharmonicity guessed from Poisson's ratio. In our test on 51 measured crystals, with r²SCAN's elastic constants, Slack's was typically off by a factor of 2.6, either way. The ground state's own program gives the stresses. Our own scripts fit the elastic constants to them, and apply the published formulas.", "caveats": ["The ground state's runs didn't search the filling of the open d or f shell, so a state of lower energy, perhaps with a gap, may have been missed."]}, "values": {"longitudinal_sound_speed_of_a_polycrystal_in_km/s": 4.67, "shear_sound_speed_of_a_polycrystal_in_km/s": 2.75, "Debye_mean_of_the_sound_speeds_in_km/s": 3.04, "highest_sound_speed_in_any_direction_in_km/s": 5.0, "lowest_sound_speed_in_any_direction_in_km/s": 2.51, "acoustic_impedance_of_a_polycrystal_in_MRayl": 41.4, "Debye_temperature_from_the_elastic_constants_in_K": 361, "least_lattice_thermal_conductivity_at_300_K_by_Cahill's_model_in_W/(m_K)": 0.83, "lattice_thermal_conductivity_at_300_K_by_Slack's_formula_in_W/(m_K)": null}, "structure": {"cell": {"a": 5.012}, "sites": [["Eu", "4a", 0, 0, 0], ["O", "4b", 0.5, 0.5, 0.5]], "relaxed_in": "PBE+D3", "starting_structure": "a measured one from the Crystallography Open Database"}, "notes_on_the_results": {"notes": ["Sound, from the elastic constants by the DFT code's PBE+D3: in a polycrystal 4.67 km/s lengthwise and 2.75 in shear, from a bulk modulus of 104 GPa, a shear modulus of 67.2 GPa and a density of 8.86 g/cm³. Its acoustic impedance is 41.4 MRayl.", "The three waves' speeds in km/s are 5.00, 2.51 and 2.51 along a. Over all directions they range from 2.51 to 5.00.", "Debye temperature: 361 K, from a mean speed of 3.04 km/s, which is over the single crystal's directions and weights the slowest waves most.", "Cahill's model gives 0.83 W/(m K) at 300 K for the conductivity that its lattice would have as a glass, which is roughly the least that it could have.", "In PBE+D3 it is a metal, whose electrons carry and scatter heat, so Slack's estimate is left out."]}, "run_times": {"this_calculation": ["PBE+D3 relaxation in a fixed cell for the elastic constants, 2 runs (2 atoms, 23×23×23 k-mesh, spin-polarised, 1 step): 14 to 16 s each on 16 vCPUs (Intel Xeon).", "PBE+D3 relaxation in a fixed cell for the elastic constants (2 atoms, 23×23×23 k-mesh, spin-polarised, 1 step): 15 s on 4 vCPUs (Intel Xeon).", "Together these used 9.0 vCPU-minutes."]}}